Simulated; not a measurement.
{"series": "La on Si's site in 4H-SiC, at each charge, as a scatterer of heat", "what_changes": "the charge", "about": "These values are gathered from the members' own records, and the series may have further members that aren't given here. A pair of members is compared in the methods that have both. The methods disagree on it if two put it in opposite orders, each by more than any stated margin, and it's otherwise too close to tell if one is within that margin. Signs are counted likewise. A percentage is null where the mean size is within the margin. Agreement between methods doesn't show that they're right.", "quantities": [{"quantity": "the thermal resistivity that 1e20 defects per cm³ add at 300 K, in m K/kW", "methods_and_checks": ["Each value is from VASP's force constants in that method, our T-matrix for one defect, and phono3py's Boltzmann equation, with our own sum over the three lowest branches. HSE06 and PBEsol take part of their force constants from r²SCAN, so the three aren't independent. Scattering by free carriers is left out, and for dopants that give them the measured added resistivity is typically four times r²SCAN's. For other impurities r²SCAN's is typically off by a factor of 1.6, either way. Both missed our pass mark of 1.5. Defects nearly always lower the conductivity, so the tally of signs says little here."], "members": [{"member": "a charge of 0", "note": "It's rough in HSE06 and PBEsol, for a reason that its own record gives. It's at 2a (0, 0, 0).", "r²SCAN": 6.18, "HSE06": 6.26, "PBEsol": 6.55}, {"member": "a charge of −1", "note": "It's at 2a (0, 0, 0).", "r²SCAN": 5.85, "HSE06": 5.76, "PBEsol": 6.14}], "agreement": {"all methods": {"on_each_member's_sign": {"agree": 2, "disagree": 0}, "on_each_pair's_order": {"agree": 1, "disagree": 0}}, "HSE06 against r²SCAN": {"on_each_member's_sign": {"agree": 2, "disagree": 0}, "on_each_pair's_order": {"agree": 1, "disagree": 0}, "mean_difference": -0.005, "mean_absolute_difference_as_percent_of_the_mean_size": 1.4, "mean_absolute_difference_in_changes_between_members_as_percent_of_their_mean_size": 51.5}, "PBEsol against r²SCAN": {"on_each_member's_sign": {"agree": 2, "disagree": 0}, "on_each_pair's_order": {"agree": 1, "disagree": 0}, "mean_difference": 0.33, "mean_absolute_difference_as_percent_of_the_mean_size": 5.5, "mean_absolute_difference_in_changes_between_members_as_percent_of_their_mean_size": 24.2}}}, {"quantity": "the fall in the conductivity, as a mean over directions, at 300 K with 1e20 defects per cm³, in per cent", "methods_and_checks": ["Each value is from VASP's force constants in that method, our T-matrix for one defect, and phono3py's Boltzmann equation, with our own sum over the three lowest branches. HSE06 and PBEsol take part of their force constants from r²SCAN, so the three aren't independent. Scattering by free carriers is left out, and for dopants that give them the measured added resistivity is typically four times r²SCAN's. For other impurities r²SCAN's is typically off by a factor of 1.6, either way. Both missed our pass mark of 1.5. Defects nearly always lower the conductivity, so the tally of signs says little here."], "members": [{"member": "a charge of 0", "note": "It's rough in HSE06 and PBEsol, for a reason that its own record gives. It's at 2a (0, 0, 0).", "r²SCAN": 71.8, "HSE06": 74.0, "PBEsol": 73.1}, {"member": "a charge of −1", "note": "It's at 2a (0, 0, 0).", "r²SCAN": 70.7, "HSE06": 72.3, "PBEsol": 71.8}], "agreement": {"margin": 1.0, "all methods": {"on_each_member's_sign": {"agree": 2, "disagree": 0}, "on_each_pair's_order": {"agree": 1, "disagree": 0}}, "HSE06 against r²SCAN": {"on_each_member's_sign": {"agree": 2, "disagree": 0}, "on_each_pair's_order": {"agree": 1, "disagree": 0}, "mean_difference": 1.9, "mean_absolute_difference_as_percent_of_the_mean_size": 2.7, "mean_absolute_difference_in_changes_between_members_as_percent_of_their_mean_size": 54.5}, "PBEsol against r²SCAN": {"on_each_member's_sign": {"agree": 2, "disagree": 0}, "on_each_pair's_order": {"agree": 1, "disagree": 0}, "mean_difference": 1.2, "mean_absolute_difference_as_percent_of_the_mean_size": 1.7, "mean_absolute_difference_in_changes_between_members_as_percent_of_their_mean_size": 18.2}}}, {"quantity": "the guest's mean stiffness against being moved alone, as a change in per cent from that of the atom that it replaces", "methods_and_checks": ["Each value is from VASP's force constants in that method, our T-matrix for one defect, and phono3py's Boltzmann equation, with our own sum over the three lowest branches. HSE06 and PBEsol take part of their force constants from r²SCAN, so the three aren't independent. Scattering by free carriers is left out, and for dopants that give them the measured added resistivity is typically four times r²SCAN's. For other impurities r²SCAN's is typically off by a factor of 1.6, either way. Both missed our pass mark of 1.5."], "members": [{"member": "a charge of 0", "note": "It's rough in HSE06 and PBEsol, for a reason that its own record gives. It's at 2a (0, 0, 0).", "r²SCAN": -34.0, "HSE06": -35.0, "PBEsol": -33.0}, {"member": "a charge of −1", "note": "It's at 2a (0, 0, 0).", "r²SCAN": -24.0, "HSE06": -24.0, "PBEsol": -25.0}], "agreement": {"margin": 2.0, "all methods": {"on_each_member's_sign": {"agree": 2, "disagree": 0}, "on_each_pair's_order": {"agree": 1, "disagree": 0}}, "HSE06 against r²SCAN": {"on_each_member's_sign": {"agree": 2, "disagree": 0}, "on_each_pair's_order": {"agree": 1, "disagree": 0}, "mean_difference": -0.5, "mean_absolute_difference_as_percent_of_the_mean_size": 1.7, "mean_absolute_difference_in_changes_between_members_as_percent_of_their_mean_size": 10.0}, "PBEsol against r²SCAN": {"on_each_member's_sign": {"agree": 2, "disagree": 0}, "on_each_pair's_order": {"agree": 1, "disagree": 0}, "mean_difference": 0.0, "mean_absolute_difference_as_percent_of_the_mean_size": 3.4, "mean_absolute_difference_in_changes_between_members_as_percent_of_their_mean_size": 20.0}}}]}